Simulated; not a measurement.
{"formula": "Zr2V3Fe", "space_group": "P6_3/mmc", "property": "orbital make-up of the electronic states", "method": {"name": "r²SCAN, with Löwdin's projections of the states", "program": "our DFT code", "known_error": "In our tests on 61 crystals, our DFT code and VASP agreed within 0.05 eV on a centre and 1 point on a share nine times in ten, but another choice of orbitals often changes a share by 10 to 60% of itself, and typically moves a centre by 0.1 eV, or by 0.3 for an early metal's d and 0.7 for a metal's p."}, "notes": ["Our DFT code projects the states on free atoms' orbitals, made orthogonal by Löwdin's method, and our own script averages over energy, so counts and shares are approximate.", "A shell's centre is the mean energy of the middle 80% of its filled states, over all its element's atoms, and its marks are the means around their 10% and 90% points. Its count includes its share of the bonds, so a formally empty shell has one too.", "Energies are from the Fermi level, and states are counted down to −12 eV, or −17 for Zr 4d and V 3d. A shell may have gaps between its marks, so its centre is a mean and needn't be a level. Weight in a distant band can pull a mark far out, and the centre too.", "Densities of states are of both spins, and are converged to about 5%, except beside narrow peaks and in dips. Those at the Fermi level are averaged over about 0.1 eV, so beside a steep edge they take in its tail.", "The rest of the states lies in shells that aren't named, such as most elements' outer s, or in no orbital, as between the atoms. Most metals' empty p shells aren't projected on, so their neighbours' counts and shares take in part of that weight.", "The remaining notes are on the crystal's structure and ground state.", "r²SCAN puts the magnetic metals Cr, Fe and Co too low in energy beside many of their compounds, so one that has been made can seem unstable, most of all where that element is among its competing phases.", "r²SCAN can give a metal moments that are too large, or that the real one lacks, and can choose the wrong order."], "caution": "The crystal's structure or ground state is in some doubt; see the notes after the results.", "values": {"filled_shells": {"Zr 4d": {"electrons_per_atom": 3.2, "centre_eV": -1.49, "lower_mark_eV": -3.3, "upper_mark_eV": -0.4}, "V 3d": {"electrons_per_atom": 3.9, "centre_eV": -1.4, "lower_mark_eV": -3.0, "upper_mark_eV": -0.4}, "Fe 3d": {"electrons_per_atom": 6.8, "centre_eV": -2.43, "lower_mark_eV": -3.4, "upper_mark_eV": -0.9}}, "states_at_the_fermi_level_per_eV_per_atom": 0.81, "mean_states_per_eV_per_atom_in_ranges_from_the_fermi_level": {"−1.5 to 0 eV": 1.59, "−0.3 to 0 eV": 0.92, "0 to 0.3 eV": 0.73, "0 to 1.5 eV": 1.12}, "shares_at_the_fermi_level_percent": {"V 3d": 56, "Zr 4d": 22, "Fe 3d": 6, "the rest": 16}, "states_at_the_fermi_level_per_eV_per_atom_of_its_element": {"Zr 4d": 0.53, "V 3d": 0.91, "Fe 3d": 0.31}}, "structure": {"cell": {"a": 5.287, "c": 8.059}, "sites": [["Zr", "4f", "1/3", "2/3", 0.0579], ["V", "6h", 0.8323, 0.6646, 0.25], ["Fe", "2a", 0, 0, 0]], "relaxed_in": "r²SCAN", "starting_structure": "a guess, made by putting other elements into another crystal's structure, and relaxing or resizing it with learned potentials"}, "ground_state": {"method": "r²SCAN", "program": "our DFT code", "energy_above_hull_meV_per_atom": 7, "magnetic_order": "antiferromagnetic"}, "notes_on_the_results": {"notes": ["Within 1.5 eV of the Fermi level the density of states, per eV and atom and averaged over about 0.1 eV, is highest (1.96) at −0.95 eV. It stays above half of that from −1.83 to −0.18 eV, which reaches beyond those 1.5 eV. Within 1.5 eV of the Fermi level it is lowest (0.69) at +0.15 eV.", "The remaining notes are on the crystal's structure and ground state.", "In its magnetic order, a distortion strains the crystal by up to 0.3%, which is averaged out in the structure that is given."]}, "run_times": {"this_property": ["Our DFT code, r²SCAN single point with density of states (24 atoms, 140 k-points, 832-point k-mesh for the density of states, spin-polarised): 2.4 min on 16 vCPUs (AMD EPYC)."]}}